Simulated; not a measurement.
{"formula": "La3CoSn2", "space_group": "Pnma", "property": "relaxed structure and formation energy", "method": {"name": "r²SCAN", "program": "dft", "known_error": "On magnetic metals in our tests, it missed measured formation enthalpies by 0.08 eV per atom and volumes by 2% on average. Its competing phases and elements may have used any of our builds. Put on one zero, their energies agreed within 0.13 meV per atom in nine of ten, but about one magnetic run in fifty ended in another state."}, "notes": ["The values with spin–orbit coupling rest on a further run, with no atom moved and the spins started along c. All the others leave it out.", "The hull is built from a list of measured and predicted phases of these elements, in the same method. Most of those were relaxed by a learned potential and then loosely by DFT, which in a few left the potential's cell as it was.", "In our tests the cohesive energies of 22 transition metals missed by 0.4 eV per atom on average, and a compound carries its elements' errors in proportion.", "The states at the Fermi level are averaged over about 0.1 eV.", "A label such as La1 counts that element's sites, in the structure's order.", "The formation energy is relative to double hcp La, ferromagnetic fcc Co (lower in r²SCAN than its usual form) and grey Sn.", "Our list of phases has no other structure of this formula, so none was compared.", "r²SCAN puts the magnetic metals Cr, Fe and Co too low in energy beside many of their compounds, so one that has been made can seem unstable, most of all where that element is among its competing phases. In our tests, the formation energies of CoSb, Co₂P, Zr₂Co, HfCo₂, FeGe, FeSi and Cr₃Si lay about 0.1 to 0.2 eV per atom above measured ones, but those of Pt's alloys with Cr or Fe (CrPt₃, FePt, FePt₃ and Fe₃Pt) lay about as far below. r²SCAN puts grey tin, the reference for Sn, about 0.1 eV per atom too far below white tin, the metal (against the real difference in Mehl et al., arXiv:2010.07168). So a metal's formation energy can be about 0.1 eV too high for each Sn atom, as our fit to measured intermetallics also finds, with a wide scatter. That changes its energy above the hull only where elemental Sn is a competing phase.", "r²SCAN can give a metal moments that are too large, or that the real one lacks, and can choose the wrong order."], "structure": {"cell": {"a": 12.829, "b": 4.598, "c": 12.229}, "sites": [["La", "4c", 0.0542, 0.25, 0.1322], ["La", "4c", 0.2298, 0.25, 0.7965], ["La", "4c", 0.3775, 0.25, 0.0567], ["Co", "4c", 0.1304, 0.25, 0.3733], ["Sn", "4c", 0.3066, 0.25, 0.4952], ["Sn", "4c", 0.4841, 0.25, 0.8165]], "relaxed_in": "r²SCAN", "before_relaxation": {"source": "a guess, made by putting other elements into a known structure and scaling its cell", "space_group": "Pnma", "cell": {"a": 12.796, "b": 4.54, "c": 11.919}, "sites": [["La", "4c", 0.0545, 0.25, 0.1267], ["La", "4c", 0.2397, 0.25, 0.7944], ["La", "4c", 0.3833, 0.25, 0.0463], ["Co", "4c", 0.1239, 0.25, 0.3654], ["Sn", "4c", 0.3043, 0.25, 0.4979], ["Sn", "4c", 0.4957, 0.25, 0.8049]]}}, "values": {"formation_energy_eV_per_atom": -0.652, "energy_above_hull_meV_per_atom": 81, "cohesive_energy_eV_per_atom": 4.49, "band_gap_eV": 0.0, "states_at_fermi_level_per_eV_per_atom": 0.51, "unenhanced_sommerfeld_coefficient_mJ_per_K2_per_mol_of_atoms": 1.21, "density_g_per_cm3": 6.56, "volume_Å3_per_atom": 30.06, "magnetic_order": "ferrimagnetic", "kind_of_order_is_decided_in_this_method": true, "net_moment_μB_per_formula_unit": 0.1, "formation_energy_with_spin_orbit_eV_per_atom": -0.656, "band_gap_with_spin_orbit_eV": 0.0, "states_at_fermi_level_with_spin_orbit_per_eV_per_atom": 0.51, "dimensions_of_bonding": 3, "is_polar": false, "nearest_neighbours_Å": {"Co–Sn": 2.71, "La–Co": 3.06}, "neighbours": {"La1": "1 Co at 3.11 Å and 5 Sn (2 at 3.26, 2 at 3.36 and 1 at 3.54 Å)", "La2": "2 Co at 3.06 Å, 5 Sn at 3.27 to 3.81 Å and 3 La (1 at 3.70 and 2 at 3.97 Å)", "La3": "3 Co (2 at 3.21 and 1 at 3.36 Å), 5 Sn (1 at 3.24, 2 at 3.29 and 2 at 3.38 Å) and 3 La (1 at 3.70 and 2 at 3.97 Å)", "Co": "3 Sn (1 at 2.71 and 2 at 2.82 Å) and 6 La at 3.06 to 3.36 Å", "Sn1": "1 Co at 2.71 Å and 8 La at 3.36 to 3.81 Å", "Sn2": "2 Co at 2.82 Å (110° apart) and 7 La at 3.24 to 3.44 Å"}, "lowest_mixture_of_other_formulas": [{"formula": "La4Sn3", "space_group": "I-43d", "share_of_atoms": 0.667, "formation_energy_eV_per_atom": -0.931, "structure_is_by_analogy": true}, {"formula": "La5CoSn2", "space_group": "Pbam", "share_of_atoms": 0.191, "formation_energy_eV_per_atom": -0.593, "structure_is_by_analogy": true}, {"formula": "Co", "share_of_atoms": 0.143}], "energy_above_that_mixture_meV_per_atom": 81}, "notes_on_the_results": {"notes": ["DFT reaches this structure both by itself and after a learned potential has taken the relaxation's first steps. No distortion of lower symmetry was looked for, except any that an order of spins or orbitals brings, so the crystal may be unstable against one."]}, "run_times": {"relaxation_and_ground_state": ["The learned potential PET-OMat, first guess at the structure, which DFT may not use (24 atoms): 12 s on 4 vCPUs (AMD EPYC).", "r²SCAN single point, 2 runs (24 atoms, 12 k-points, spin-polarised): 97 to 98 s each on 4 vCPUs (Intel Xeon).", "r²SCAN single point, 19 runs: from 32 s (24 atoms, 84 k-points, spin-polarised, light settings) to 6.8 min (48 atoms, 72 k-points, spin-polarised) on 16 vCPUs, summing to 36 min.", "r²SCAN relaxation, 4 runs (spin-polarised): from 68 s (24 atoms, 72 k-points, 2 steps) to 6.2 min (48 atoms, 32 k-points, 5 steps) on 16 vCPUs (Intel Xeon), summing to 12 min.", "r²SCAN single point with band energies (24 atoms, 144 k-points, bands at 81 k-points, spin-polarised): 5.1 min on 16 vCPUs (Intel Xeon).", "r²SCAN single point with density of states (24 atoms, 32 k-points, 256-point k-mesh for the density of states, spin-polarised): 64 s on 16 vCPUs (AMD EPYC).", "r²SCAN+SOC single point with density of states (24 atoms, 32 k-points, 256-point k-mesh for the density of states): 3.9 min on 16 vCPUs (AMD EPYC).", "Together these used 16 vCPU-hours."]}}